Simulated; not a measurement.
{"formula": "PtScTaO6", "space_group": "P4_2nm", "property": "elastic stiffness", "method": {"name": "r²SCAN, from the stresses under strains of about 1% with the atoms relaxed, at 0 K", "program": "dft", "known_error": "In our tests of r²SCAN on semiconductors and insulators without moments, the bulk modulus was typically 6% from the measured one (167 crystals), and the shear modulus 4%, mostly too high (57)."}, "notes": ["The constants are the independent ones, in Voigt's notation, with x along a and y in the plane of a and b.", "The first three moduli are a polycrystal's, as Hill's means of Reuss's and Voigt's bounds, and they give the sound speeds and the Debye temperature. The hydrostatic bulk modulus is a single crystal's, in the limit of zero pressure. The minimum conductivity is Cahill's estimate of what vibrations alone would carry in the same solid fully disordered, at high temperature, and isn't the crystal's.", "An elastically stable crystal can still have unstable vibrations.", "The values leave out spin–orbit coupling.", "The remaining notes are on the crystal's structure and ground state.", "In our tests on compounds of Rh, Ir, Pd, Pt or Au with oxygen or a halogen, the gap in r²SCAN was typically 30 to 50% narrower than HSE06's, which may itself be too wide."], "caution": "Some of these results are doubtful; see the notes after them.", "structure": {"cell": {"a": 4.707, "c": 9.396}, "sites": [["Pt", "2a", 0, 0, 0], ["Sc", "2a", 0, 0, 0.3295], ["Ta", "2a", 0, 0, 0.6619], ["O", "4c", 0.1857, 0.1857, 0.8305], ["O", "4c", 0.1994, 0.1994, 0.1618], ["O", "4c", 0.1997, 0.1997, 0.5096]], "relaxed_in": "r²SCAN", "starting_structure": "a calculated one from the Alexandria database"}, "values": {"bulk_modulus_GPa": 228, "shear_modulus_GPa": 91.6, "young_modulus_GPa": 242, "poisson_ratio": 0.32, "elastically_stable": true, "elastic_constants_GPa": {"C11": 270, "C12": 205, "C13": 173, "C33": 442, "C44": 92.0, "C66": 212}, "density_g_per_cm3": 8.25, "hydrostatic_bulk_modulus_GPa": 225, "bulk_modulus_bounds_GPa": [225, 231], "shear_modulus_bounds_GPa": [75.1, 108], "universal_anisotropy_index": 2.2, "bulk_over_shear_modulus": 2.49, "young_moduli_along_x_y_z_GPa": [109, 109, 317], "linear_compressibilities_along_x_y_z_per_TPa": [1.79, 1.79, 0.86], "longitudinal_sound_speed_km_per_s": 6.52, "transverse_sound_speed_km_per_s": 3.33, "mean_sound_speed_km_per_s": 3.73, "debye_temperature_K": 491, "minimum_lattice_thermal_conductivity_W_per_m_K": 1.4}, "ground_state": {"method": "r²SCAN", "program": "dft", "energy_above_hull_meV_per_atom": 53, "magnetic_order": "none"}, "notes_on_the_results": {"notes": ["The crystal is so anisotropic that its polycrystal's shear modulus, and what follows from that, is only a rough guide."]}, "run_times": {"this_property": ["r²SCAN relaxation in a fixed cell for the elastic constants, 5 runs (18 atoms, 100 k-points): from 9 s (2 steps) to 25 s (6 steps) on 16 vCPUs (AMD EPYC), summing to 1.7 min."]}}